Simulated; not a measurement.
{"formula": "Pb2Ir2O7", "space_group": "Fd-3m", "property": "Mössbauer parameters", "of": {"nucleus": "193Ir"}, "method": {"name": "r²SCAN", "program": "dft", "known_error": "These runs use's own PAW data, which differ from the ground state's."}, "notes": ["Spin–orbit coupling is left out, which can move the gradients at and beside Pb and Ir. In our tests it moved some heavy elements' by next to nothing, and Bi's in Bi₂Se₃ by over half."], "caution": "The crystal's structure or ground state is in some doubt; see the notes after the results.", "structure": {"origin_choice": 2, "cell": {"a": 10.273}, "sites": [["Pb", "16c", 0, 0, 0], ["Ir", "16d", 0.5, 0.5, 0.5], ["O", "8a", 0.125, 0.125, 0.125], ["O", "48f", 0.4207, 0.125, 0.125]], "relaxed_in": "r²SCAN", "starting_structure": "a calculated one from the Alexandria database"}, "values": {"sites": {"Ir": {"isomer_shift_mm_per_s": -1.11, "quadrupole_splitting_mm_per_s": -0.38, "Vzz_1e21_V_per_m2": -2.47, "asymmetry": 0, "Vzz_axis": "along ⟨111⟩"}}}, "ground_state": {"method": "r²SCAN", "program": "dft", "energy_above_hull_meV_per_atom": 0, "magnetic_order": "none"}, "notes_on_the_results": {"notes": ["The parameters are for atoms at rest. Velocities are for the γ ray of 73 keV. The splitting has the sign of eQVzz, for the ground level's tabulated quadrupole moment Q of +751 mb (Stone, IAEA, INDC(NDS)-0833, 2021).", "By Löwdin's projections in the DFT code, Ir's d orbitals hold 7.02 electrons, and dxy + dx²−y² − (dxz + dyz)/2 − dz² is −0.23, with z along the axis of Vzz. These counts move charge from anions to cations, so they compare only between sites with like neighbours, and to about 0.03 electron. A positive imbalance makes Vzz more positive, but uneven p orbitals, which aren't counted, often outweigh it.", "The isomer shift is against Ir metal, from the density at the nucleus by a straight line that is fitted to the measured shifts of 7 sites. So few sites make the known error itself unsure, and five of them are complex ions, which we calculated in salts of our own choice.", "The remaining notes are on the crystal's structure and ground state.", "In r²SCAN, a gap as narrow as this crystal's is often half the real one, or less."]}, "run_times": {"this_property": ["r²SCAN single point with electric field gradients (22 atoms, 5×5×5 k-mesh): 12 s on 4 vCPUs (Intel Xeon).", "r²SCAN single point (22 atoms, 5×5×5 k-mesh): 30 s on 4 vCPUs (Intel Xeon).", "Together these used 2.8 vCPU-minutes."]}}